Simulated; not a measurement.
{"formula": "La3Rh4Ge2", "space_group": "C2/m", "property": "relaxed structure and formation energy", "method": {"name": "r²SCAN", "program": "dft", "known_error": "On alloys and other crystals with few anions or none in our tests, it missed measured formation enthalpies by 0.05 eV per atom and volumes by 1.5% on average. Its competing phases and elements may have used any of our builds. Put on one zero, their energies agreed within 0.13 meV per atom in nine of ten, but about one magnetic run in fifty ended in another state."}, "notes": ["A learned potential took the relaxation's first steps, and DFT finished it. No distortion of lower symmetry was looked for, except any that an order of spins or orbitals brings, so the crystal may be unstable against one.", "The hull is built from a list of measured and predicted phases of these elements, in the same method. Most of those were relaxed by a learned potential and then loosely by DFT, which in a few left the potential's cell as it was.", "In our tests the cohesive energies of 22 transition metals missed by 0.4 eV per atom on average, and a compound carries its elements' errors in proportion.", "The states at the Fermi level are averaged over about 0.1 eV.", "A label such as La1 counts that element's sites, in the structure's order.", "The formation energy is relative to double hcp La, fcc Rh and diamond Ge.", "Our list of phases has no other structure of this formula, so none was compared."], "values": {"formation_energy_eV_per_atom": -0.862, "energy_above_hull_meV_per_atom": 68, "cohesive_energy_eV_per_atom": 5.45, "band_gap_eV": 0.0, "states_at_fermi_level_per_eV_per_atom": 0.48, "unenhanced_sommerfeld_coefficient_mJ_per_K2_per_mol_of_atoms": 1.14, "density_g_per_cm3": 8.29, "volume_Å3_per_atom": 21.67, "magnetic_order": "none", "dimensions_of_bonding": 3, "is_polar": false, "nearest_neighbours_Å": {"Rh–Ge": 2.43, "La–Rh": 3.0}, "neighbours": {"La1": "8 Rh (4 at 3.10, 2 at 3.43 and 2 at 3.66 Å), 4 Ge at 3.34 Å and 2 La at 4.00 Å", "La2": "8 Rh (6 at 3.00 to 3.14 and 2 at 3.67 Å), 4 Ge (1 at 3.15, 2 at 3.22 and 1 at 3.51 Å) and 2 La at 3.64 and 4.00 Å", "Rh1": "3 Ge (2 at 2.43 and 1 at 2.55 Å), 2 Rh at 2.92 Å and 6 La (3 at 3.00 to 3.14 and 3 at 3.66 to 3.67 Å)", "Rh2": "1 Ge at 2.48 Å, 2 Rh at 2.68 Å and 6 La at 3.03 to 3.43 Å", "Ge": "4 Rh (2 at 2.43, 1 at 2.48 and 1 at 2.55 Å) and 5 La (1 at 3.15, 2 at 3.22 and 2 at 3.34 Å) [1 more La at 3.51 Å]"}, "lowest_mixture_of_other_formulas": [{"formula": "LaRh2Ge", "space_group": "Cmcm", "share_of_atoms": 0.444, "formation_energy_eV_per_atom": -0.931, "structure_is_from": "OQMD"}, {"formula": "La4Rh4Ge3", "space_group": "C2/c", "share_of_atoms": 0.407, "formation_energy_eV_per_atom": -0.973, "structure_is_by_analogy": true}, {"formula": "LaRh", "space_group": "P6_3/mmc", "share_of_atoms": 0.148, "formation_energy_eV_per_atom": -0.812, "structure_is_from": "Alexandria"}], "energy_above_that_mixture_meV_per_atom": 68}, "structure": {"cell": {"a": 11.164, "b": 4.222, "c": 8.885, "beta": 111.36}, "sites": [["La", "2a", 0, 0, 0], ["La", "4i", 0.3651, 0, 0.3078], ["Rh", "4i", 0.1538, 0, 0.4405], ["Rh", "4i", 0.2836, 0, 0.9314], ["Ge", "4i", 0.3543, 0, 0.6975]], "relaxed_in": "r²SCAN", "before_relaxation": {"source": "a calculated one from the Alexandria database", "space_group": "C2/m", "cell": {"a": 11.076, "b": 4.234, "c": 9.001, "beta": 111.48}, "sites": [["La", "2a", 0, 0, 0], ["La", "4i", 0.3648, 0, 0.3081], ["Rh", "4i", 0.1486, 0, 0.4421], ["Rh", "4i", 0.2844, 0, 0.9311], ["Ge", "4i", 0.3543, 0, 0.6974]]}}, "notes_on_the_results": {"notes": ["No lower state came from starting with parallel or opposed spins."]}, "run_times": {"relaxation_and_ground_state": ["The learned potential PET-MAD, first guess at the structure, which DFT may not use (9 atoms): 11 s on 4 vCPUs (AMD EPYC).", "r²SCAN single point, 3 runs (9 atoms): from 13 s (192 k-points, light settings) to 21 s (54 k-points, spin-polarised) on 4 vCPUs (AMD EPYC), summing to 48 s.", "r²SCAN single point, 9 runs: from 8 s (9 atoms, 180 k-points, spin-polarised, light settings) to 27 s (18 atoms, 90 k-points, spin-polarised, light settings) on 16 vCPUs, summing to 2.4 min.", "r²SCAN relaxation (9 atoms, 240 k-points, 7 steps): 21 s on 16 vCPUs (AMD EPYC).", "r²SCAN single point with band energies (9 atoms, 240 k-points, bands at 314 k-points): 21 s on 16 vCPUs (AMD EPYC).", "Together these used 53 vCPU-minutes."]}}